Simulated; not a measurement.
{"material": "amorphous SiO₂/largely crystalline HfO₂ with an oxide layer of 75% Ga and 25% La", "family": "dipole layers between amorphous silica and largely crystalline hafnia", "design": {"dopant": "Ga", "codopant": "La", "share": 25}, "added_cations_1e14_per_cm2": {"Ga": 5.44, "La": 1.81}, "method": "Learned potentials made this structure. NEP89 quenched the two films, and PET-MAD relaxed them, and then, with every mass set to 25 u, melted the middle of the stack at 5000 K, held it at 3200 K for 4.5 ps, cooled it to 1400 K in 9 ps and then to 100 K, and relaxed it. r²SCAN at 500 eV (PAW, Γ point, dipole correction) then relaxed it for up to 12 steps, towards 0.12 eV/Å. Atoms tagged 0 stayed where the potentials put them, and those tagged 2 moved as one body. The undoped stacks' and crystalline oxides' values were calculated beforehand in the DFT code, with the same PAW files. A threshold shift is the vacuum step of a blank, which is the same stack with a layer of HfO₂, less this stack's.", "check_against_measurements": "This method missed its check: for six elements, differences between mean shifts were 0.32 V off, where 0.25 was allowed and predicting no change gives 0.44. That supports a large change's direction, and not its size. The other quantities are unchecked. No measured shift was compared for Ga.", "limits": "There is no silicon channel, gate metal or fixed charge, and the layer was put at the interface by hand. The potentials have no explicit long-range electrostatics. PET-MAD's energies favour large dipoles more than r²SCAN's do, so it probably exaggerates differences between layers. The slab's free faces can set its gap. The melt's height is fixed by an assumed volume for each oxide, which the added thickness mostly repeats.", "note": "This is one small glass. Its step scatters from glass to glass by 0.6 to 1.2 V, depending on the layer, so only the mean of many is a prediction. A state's shares are as the DFT code divides it among the atoms, and another division would give other shares.", "zero_of_the_shifts": "The blank only adds HfO₂ to HfO₂, which should shift nothing, yet its vacuum step lies 0.26 ± 0.05 V from that of the stack with no layer, for an unknown cause. So the zero of these shifts is unsure by about that much, and those from the blank were mostly more negative than the measured ones. This layer's mean shift is negative from the blank and positive from the stack with no layer, so the calculation doesn't show which way it moves a threshold.", "threshold_shift_of_all_cells_V": {"mean": -0.151, "standard_error": 0.07, "cells": 128, "mean_from_the_stack_with_no_layer": 0.114}, "r2SCAN": {"vacuum_step_hafnia_less_silica_eV": -0.856, "slab_gap_eV": 3.954, "highest_filled_state_shares": {"O": 0.94, "Si": 0.01, "Hf": 0.01, "Ga": 0.03, "La": 0.01}, "lowest_empty_state_shares": {"O": 0.59, "Si": 0.06, "Hf": 0.15, "Ga": 0.18, "La": 0.02}, "threshold_shift_V": -0.762, "largest_force_left_eV_per_angstrom": 0.059, "dopants": {"Ga": {"effective_coordination_number": 4.07, "oxygen_bond_angstrom": 1.868, "share_of_its_oxygens_on_Si": 0.45, "share_of_its_oxygens_on_Hf": 0.59}, "La": {"effective_coordination_number": 4.93, "oxygen_bond_angstrom": 2.393, "share_of_its_oxygens_on_Si": 0.64, "share_of_its_oxygens_on_Hf": 0.27}}, "Si_O_Si_bridges": 41, "oxygens_on_one_Si": 14, "O_O_bonds": 0}, "structure_from_the_learned_potentials": {"cell_angstrom": [10.5, 10.5, 29.0], "elements": "O O O O Si O Si O O O O O Si O O Si Si Si O Si Si O O O Si O Si O O Si O O O Si O O O O O Si Si O O Si O O O O O Si Si O O O O O O Si Si O Si O O O Si Si O O Si O O Si O O Hf Hf O O O O O O O O O Hf Hf O Hf O Hf Hf Hf Hf O O Hf O Hf O O O O O O O O Hf Hf O Hf Hf Hf O O O Hf O O O O O O Hf O Hf O O O O O O Hf Hf O O O Hf O O O O Hf Hf O Ga O O Ga O O O La Ga O La Ga O O Ga O O O Ga", "tags": "10110000110111101011100100001110110111110001000101110100000011100101001011211212112221121211122221221211121222221122222121121111121221211112221211111111111111111111", "positions_angstrom": [[3.197, 7.597, 10.669], [8.443, 6.073, 7.896], [6.496, 9.576, 14.063], [4.562, 9.678, 11.362], [9.724, 2.888, 8.377], [2.887, 0.908, 8.081], [4.263, 3.494, 7.049], [10.034, 6.24, 5.886], [0.669, 9.239, 10.26], [5.106, 4.545, 14.447], [4.219, 4.968, 6.382], [6.605, 6.786, 14.484], [3.397, 1.857, 9.324], [2.239, 5.296, 10.211], [2.101, 2.08, 10.269], [7.697, 0.242, 5.907], [0.56, 9.8, 11.794], [8.454, 5.959, 6.262], [6.342, 0.906, 12.13], [0.871, 5.303, 11.129], [6.397, 5.971, 11.124], [3.634, 6.554, 8.244], [2.22, 6.694, 6.08], [10.054, 9.136, 12.823], [1.938, 1.7, 6.995], [7.77, 4.581, 5.672], [6.352, 8.117, 6.166], [4.83, 7.526, 6.022], [7.649, 5.569, 10.169], [5.644, 0.244, 10.831], [0.404, 3.679, 11.428], [3.028, 2.708, 6.293], [8.898, 8.768, 9.054], [9.05, 5.645, 9.36], [8.655, 2.882, 7.19], [9.758, 1.967, 9.746], [4.968, 5.651, 10.369], [6.354, 7.5, 11.644], [0.414, 0.924, 11.802], [0.548, 2.176, 10.773], [7.491, 9.409, 8.55], [9.236, 10.458, 5.463], [0.541, 7.594, 7.981], [0.14, 6.772, 16.102], [6.641, 9.567, 5.434], [3.904, 3.24, 8.642], [10.012, 4.357, 9.012], [6.684, 10.017, 9.829], [6.643, 8.289, 7.749], [3.531, 6.226, 9.842], [6.874, 0.62, 13.669], [1.006, 5.803, 12.631], [7.672, 0.173, 7.541], [1.33, 2.899, 14.694], [0.144, 10.117, 7.748], [0.609, 8.67, 5.579], [5.844, 3.1, 6.878], [0.024, 8.908, 8.829], [0.727, 7.261, 6.38], [7.322, 1.73, 5.355], [6.508, 5.117, 14.043], [7.549, 1.955, 19.788], [10.174, 6.24, 10.407], [1.306, 0.767, 5.823], [0.179, 10.134, 6.118], [3.461, 8.641, 11.834], [0.671, 2.4, 7.796], [7.765, 4.311, 14.711], [3.73, 6.478, 6.647], [7.495, 7.1, 5.62], [4.719, 1.319, 10.058], [7.357, 3.101, 6.261], [4.657, 3.46, 18.126], [2.427, 7.59, 18.232], [7.439, 7.09, 23.217], [0.971, 3.665, 19.524], [9.327, 6.645, 15.152], [8.586, 1.84, 23.645], [2.226, 2.049, 19.679], [8.913, 3.592, 21.832], [7.707, 8.796, 19.684], [10.306, 7.288, 17.656], [3.336, 5.337, 23.643], [0.939, 3.588, 21.639], [0.9, 8.84, 23.598], [1.009, 0.269, 19.564], [8.987, 9.005, 18.066], [8.588, 8.838, 23.645], [6.346, 3.623, 19.418], [6.187, 3.592, 21.633], [4.094, 8.835, 18.17], [2.619, 9.555, 14.606], [0.944, 6.919, 19.416], [7.439, 3.59, 23.219], [3.342, 8.844, 23.642], [6.146, 8.842, 23.587], [4.778, 8.842, 22.112], [9.181, 2.021, 16.031], [10.03, 8.841, 22.123], [3.341, 1.841, 23.641], [8.857, 9.126, 15.863], [3.658, 3.59, 21.824], [3.504, 5.349, 16.561], [2.745, 10.205, 18.842], [5.009, 6.989, 18.13], [3.662, 7.091, 21.832], [7.328, 3.087, 17.519], [4.778, 1.842, 22.112], [7.442, 0.089, 23.219], [0.897, 1.842, 23.6], [10.03, 1.842, 22.124], [2.192, 3.589, 23.222], [6.515, 0.103, 19.558], [7.876, 0.189, 18.001], [8.911, 7.094, 21.827], [6.142, 5.341, 23.589], [2.192, 7.09, 23.223], [6.188, 7.089, 21.631], [0.941, 7.093, 21.638], [7.463, 5.266, 19.355], [3.662, 0.093, 21.825], [5.109, 8.897, 19.967], [5.001, 5.285, 20.0], [2.196, 0.09, 23.224], [0.019, 8.851, 19.803], [6.55, 6.995, 19.429], [0.804, 0.006, 15.038], [10.177, 1.857, 20.012], [5.075, 1.737, 20.049], [0.894, 5.345, 23.591], [3.695, 8.653, 16.113], [8.584, 5.343, 23.642], [4.775, 5.34, 22.114], [3.788, 1.607, 18.479], [6.146, 1.843, 23.586], [1.34, 7.738, 15.483], [0.757, 5.307, 16.043], [8.9, 1.927, 18.232], [10.304, 5.334, 19.977], [8.914, 0.09, 21.833], [0.94, 0.09, 21.643], [6.189, 0.09, 21.632], [0.714, 1.759, 16.148], [10.026, 5.344, 22.118], [0.177, 3.035, 17.816], [7.822, 7.56, 15.7], [3.966, 8.141, 13.317], [6.269, 1.74, 14.74], [3.959, 5.28, 18.366], [2.094, 9.407, 12.385], [7.54, 7.606, 17.504], [5.16, 0.129, 17.968], [3.739, 2.927, 15.081], [9.58, 9.999, 14.396], [6.672, 5.052, 12.433], [10.301, 4.516, 14.078], [2.796, 6.957, 16.367], [3.529, 0.653, 14.412], [2.611, 1.808, 16.862], [7.504, 2.739, 15.694], [10.418, 0.27, 17.86], [8.474, 0.787, 13.732], [2.239, 5.202, 19.206], [5.869, 8.094, 13.29]]}, "structure_after_r2SCAN": {"cell_angstrom": [10.5, 10.5, 29.0], "elements": "O O O O Si O Si O O O O O Si O O Si Si Si O Si Si O O O Si O Si O O Si O O O Si O O O O O Si Si O O Si O O O O O Si Si O O O O O O Si Si O Si O O O Si Si O O Si O O Si O O Hf Hf O O O O O O O O O Hf Hf O Hf O Hf Hf Hf Hf O O Hf O Hf O O O O O O O O Hf Hf O Hf Hf Hf O O O Hf O O O O O O Hf O Hf O O O O O O Hf Hf O O O Hf O O O O Hf Hf O Ga O O Ga O O O La Ga O La Ga O O Ga O O O Ga", "tags": "10110000110111101011100100001110110111110001000101110100000011100101001011211212112221121211122221221211121222221122222121121111121221211112221211111111111111111111", "positions_angstrom": [[3.114, 7.491, 10.637], [8.443, 6.073, 7.896], [6.475, 9.391, 14.031], [4.509, 9.567, 11.221], [9.724, 2.888, 8.377], [2.887, 0.908, 8.081], [4.263, 3.494, 7.049], [10.034, 6.24, 5.886], [0.72, 9.235, 10.22], [5.155, 4.367, 14.34], [4.219, 4.968, 6.382], [6.645, 6.586, 14.391], [3.391, 1.855, 9.326], [2.186, 5.207, 10.128], [2.09, 2.071, 10.26], [7.697, 0.242, 5.907], [0.573, 9.748, 11.763], [8.454, 5.959, 6.262], [6.263, 0.776, 12.142], [0.85, 5.258, 11.092], [6.357, 5.857, 11.066], [3.634, 6.554, 8.244], [2.22, 6.694, 6.08], [10.038, 9.021, 12.71], [1.938, 1.7, 6.995], [7.77, 4.581, 5.672], [6.352, 8.117, 6.166], [4.83, 7.526, 6.022], [7.608, 5.496, 10.1], [5.592, 0.176, 10.81], [0.371, 3.632, 11.404], [3.028, 2.708, 6.293], [8.899, 8.775, 9.059], [9.03, 5.626, 9.355], [8.655, 2.882, 7.19], [9.744, 1.944, 9.727], [4.912, 5.544, 10.342], [6.317, 7.378, 11.596], [0.422, 0.873, 11.783], [0.534, 2.128, 10.757], [7.491, 9.409, 8.55], [9.236, 10.458, 5.463], [0.541, 7.594, 7.981], [0.191, 6.582, 15.988], [6.641, 9.567, 5.434], [3.904, 3.24, 8.642], [10.012, 4.357, 9.012], [6.67, 10.008, 9.812], [6.643, 8.289, 7.749], [3.488, 6.142, 9.812], [6.846, 0.431, 13.645], [1.044, 5.73, 12.592], [7.672, 0.173, 7.541], [1.389, 2.704, 14.575], [0.144, 10.117, 7.748], [0.609, 8.67, 5.579], [5.844, 3.1, 6.878], [0.024, 8.908, 8.829], [0.727, 7.261, 6.38], [7.322, 1.73, 5.355], [6.555, 4.931, 13.939], [7.653, 1.716, 19.65], [10.138, 6.22, 10.418], [1.306, 0.767, 5.823], [0.179, 10.134, 6.118], [3.435, 8.546, 11.767], [0.671, 2.4, 7.796], [7.82, 4.11, 14.57], [3.73, 6.478, 6.647], [7.495, 7.1, 5.62], [4.693, 1.308, 10.082], [7.357, 3.101, 6.261], [4.745, 3.198, 17.959], [2.509, 7.338, 18.088], [7.565, 6.832, 23.061], [1.09, 3.414, 19.374], [9.378, 6.432, 15.042], [8.713, 1.582, 23.489], [2.335, 1.788, 19.512], [9.039, 3.333, 21.676], [7.817, 8.561, 19.564], [10.362, 7.058, 17.542], [3.463, 5.078, 23.486], [1.066, 3.329, 21.483], [1.026, 8.581, 23.442], [1.12, 0.018, 19.412], [9.081, 8.777, 17.96], [8.714, 8.58, 23.489], [6.446, 3.384, 19.263], [6.314, 3.334, 21.476], [4.19, 8.569, 18.006], [2.654, 9.342, 14.532], [1.035, 6.662, 19.276], [7.566, 3.332, 23.062], [3.469, 8.585, 23.485], [6.273, 8.583, 23.43], [4.905, 8.584, 21.956], [9.259, 1.807, 15.887], [10.157, 8.582, 21.967], [3.468, 1.582, 23.485], [8.912, 8.908, 15.756], [3.785, 3.332, 21.668], [3.544, 5.087, 16.411], [2.846, 9.944, 18.673], [5.093, 6.714, 17.966], [3.789, 6.832, 21.676], [7.434, 2.884, 17.402], [4.904, 1.584, 21.956], [7.568, -0.169, 23.062], [1.024, 1.583, 23.444], [10.156, 1.583, 21.968], [2.318, 3.33, 23.066], [6.608, -0.143, 19.403], [7.971, -0.043, 17.863], [9.038, 6.835, 21.671], [6.268, 5.083, 23.433], [2.318, 6.832, 23.067], [6.315, 6.83, 21.474], [1.067, 6.835, 21.482], [7.561, 5.032, 19.231], [3.788, -0.165, 21.669], [5.215, 8.626, 19.804], [5.097, 5.022, 19.837], [2.323, -0.168, 23.068], [0.126, 8.605, 19.669], [6.642, 6.753, 19.274], [0.832, -0.191, 14.902], [10.287, 1.604, 19.858], [5.179, 1.477, 19.886], [1.021, 5.086, 23.434], [3.782, 8.38, 15.969], [8.711, 5.085, 23.486], [4.902, 5.082, 21.958], [3.891, 1.336, 18.319], [6.272, 1.585, 23.429], [1.386, 7.557, 15.392], [0.831, 5.128, 15.94], [8.994, 1.687, 18.103], [10.418, 5.072, 19.825], [9.041, -0.168, 21.676], [1.067, -0.169, 21.487], [6.316, -0.169, 21.476], [0.799, 1.546, 16.025], [10.152, 5.085, 21.962], [0.271, 2.799, 17.675], [7.882, 7.349, 15.593], [3.956, 7.997, 13.22], [6.285, 1.559, 14.721], [4.055, 5.021, 18.197], [2.095, 9.328, 12.342], [7.605, 7.388, 17.392], [5.263, -0.144, 17.807], [3.81, 2.711, 14.94], [9.586, 9.836, 14.313], [6.676, 4.894, 12.327], [10.355, 4.326, 13.993], [2.844, 6.697, 16.223], [3.604, 0.41, 14.307], [2.696, 1.562, 16.713], [7.586, 2.548, 15.583], [10.515, 0.03, 17.719], [8.446, 0.592, 13.642], [2.344, 4.948, 19.053], [5.848, 7.912, 13.262]]}, "run_times": ["melt and quench of 2 cells with the learned potential PET-MAD, 64 runs (164 atoms): 2,254 to 5,695 s each on 4 vCPUs (AMD EPYC, Intel Xeon).", "r²SCAN relaxation, 128 runs (164 atoms): 129 to 1,368 s each on 16 vCPUs (AMD EPYC, Intel Xeon).", "HSE06 single point, 4 runs (164 atoms): 398 to 776 s each on 16 vCPUs (AMD EPYC)."]}